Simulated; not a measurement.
{"formula": "TlBa2RuO6", "space_group": "C2/m", "property": "electric field gradients and quadrupole couplings", "method": {"name": "r²SCAN", "program": "dft", "known_error": "In our tests on 74 crystals, none a known magnet or with a U, 83 quadrupole couplings lay typically 10% from the measured ones, but small ones can be far off, and in four salts with nearly degenerate d orbitals Fe's Mössbauer splittings were mostly 1.6 to 3 times too large."}, "notes": ["The gradients are for atoms at rest. Vzz is the tensor's principal value of largest size. A coupling is the size of eQVzz/h, for the isotope's tabulated quadrupole moment Q (Stone, IAEA, INDC(NDS)-0833, 2021). A site's number counts its element's sites in the structure's order.", "Spin–orbit coupling is left out, which can move the gradients at and beside Tl. In our tests it moved some heavy elements' by next to nothing, and Bi's in Bi₂Se₃ by over half.", "We haven't compared a gradient at Tl with measurement, so the known error doesn't cover it.", "The gradients are those of the magnetic state, whose order, uneven filling of the orbitals or slight distortion can give a site a gradient or an asymmetry that the structure's symmetry forbids. Where it makes a site's atoms differ, the largest is given. An NQR line leaves out the hyperfine field of that order, which would split it.", "The remaining notes are on the crystal's structure and ground state.", "The magnetic orders were compared without spin–orbit coupling, which is strong on Ru, and can change which is lowest.", "r²SCAN can choose the wrong magnetic order, or give one to a crystal that really has none."], "caution": "Some of these results are doubtful; see the notes after them.", "structure": {"cell": {"a": 10.191, "b": 5.885, "c": 5.944, "beta": 125.48}, "sites": [["Tl", "2a", 0, 0, 0], ["Ba", "4i", 0.2494, 0, 0.7481], ["Ru", "2d", 0, 0.5, 0.5], ["O", "4i", 0.2663, 0, 0.2196], ["O", "8j", 0.0245, 0.2654, 0.2925]], "relaxed_in": "r²SCAN", "starting_structure": "a calculated one, made by putting other elements into a structure from the Materials Project or the Crystallography Open Database and relaxing it with the learned potential PET-OMat"}, "values": {"sites": {"Tl": {"Vzz_1e21_V_per_m2": -2.1, "asymmetry": 0.85}, "Ba": {"Vzz_1e21_V_per_m2": -2.78, "asymmetry": 0.72, "isotope": "137Ba", "quadrupole_coupling_size_MHz": 15.8, "highest_NQR_line_MHz": 8.57}, "Ru": {"Vzz_1e21_V_per_m2": 0.34, "asymmetry": 0.5, "isotope": "101Ru", "quadrupole_coupling_size_MHz": 3.77, "highest_NQR_line_MHz": 1.08}, "O1": {"Vzz_1e21_V_per_m2": 11.0, "asymmetry": 0.01, "Vzz_axis": "towards a neighbouring Ru", "isotope": "17O", "quadrupole_coupling_size_MHz": 6.82, "highest_NQR_line_MHz": 2.04}, "O2": {"Vzz_1e21_V_per_m2": 11.0, "asymmetry": 0.04, "Vzz_axis": "towards a neighbouring Ru", "isotope": "17O", "quadrupole_coupling_size_MHz": 6.78, "highest_NQR_line_MHz": 2.03}}}, "ground_state": {"method": "r²SCAN", "program": "dft", "energy_above_hull_meV_per_atom": 0, "magnetic_order": "antiferromagnetic"}, "notes_on_the_results": {"notes": ["By Löwdin's projections, O1's p orbital along the axis of Vzz holds 1.47 electrons, and the two across it 1.73 each on average; O2's p orbital along the axis of Vzz holds 1.47 electrons, and the two across it 1.73 each on average. These counts move charge from anions to cations, so they compare only between sites with like neighbours, and to about 0.03 electron. In our tests such counts followed large changes of a gradient, but not always those of about 10%.", "Where the asymmetry is near 1, Vzz's sign and axis say little.", "The remaining notes are on the crystal's structure and ground state.", "Without a U, the gap in r²SCAN of a compound with moments on an open d shell can be several times too narrow."]}, "run_times": {"this_property": ["r²SCAN single point with electric field gradients (20 atoms, 150 k-points, spin-polarised): 26 s on 16 vCPUs (AMD EPYC).", "r²SCAN single point (20 atoms, 150 k-points, spin-polarised): 54 s on 16 vCPUs (AMD EPYC).", "Together these used 21 vCPU-minutes."]}}